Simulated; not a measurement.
{"formula": "GaS", "space_group": "P6_3/mmc", "property": "infrared spectrum", "method": {"name": "r²SCAN+rVV10, from the harmonic vibrations at Γ and the Born charges, with the response to a field in r²SCAN", "program": "dft", "known_error": "In our tests of r²SCAN on 200 measured infrared and Raman lines of 41 crystals, half of the frequencies were within 1.6% and nine in ten within 7%, soft ones worst, but no intensity was compared with a measurement."}, "notes": ["The lines are at their harmonic, transverse frequencies. Stability away from Γ wasn't calculated. Only some are described one by one, mostly the strongest. Intensities are areas, averaged over directions and for a mole of the formula as it's written. A relative one has the largest as 100, and is null where symmetry forbids the line. Brackets give the direction of the field that is absorbed. Only the main shares of the kinetic energy are given. A line with no motion named may still stretch bonds.", "The remaining notes are on the crystal's structure and ground state.", "The gap in r²SCAN+rVV10 is typically 20 to 30% too narrow, by our tests."], "structure": {"cell": {"a": 3.581, "c": 15.507}, "sites": [["Ga", "4e", 0, 0, 0.1714], ["S", "4f", "1/3", "2/3", 0.1024]], "relaxed_in": "r²SCAN+rVV10", "starting_structure": "a calculated one from the Materials Project"}, "values": {"infrared_active_lines": 2, "strongest_line_cm-1": 295, "its_intensity_km_per_mol": 456, "total_intensity_km_per_mol": 498, "highest_polar_longitudinal_frequency_cm-1": 359, "lines": [{"frequency_cm-1": 22, "symmetry": "E2g", "relative_intensity": null, "raman_active": true, "kinetic_energy": "Ga 70%, S 30%"}, {"frequency_cm-1": 295, "symmetry": "E1u (⊥ c)", "relative_intensity": 100, "raman_active": false, "kinetic_energy": "S 69%, Ga 31%", "motion": "stretches Ga–S"}, {"frequency_cm-1": 322, "symmetry": "A2u (∥ c)", "relative_intensity": 9, "raman_active": false, "kinetic_energy": "S 69%, Ga 31%"}, {"frequency_cm-1": 366, "symmetry": "A1g", "relative_intensity": null, "raman_active": true, "kinetic_energy": "Ga 52%, S 48%"}], "all_absorbing_lines_cm-1": [295, 322], "their_relative_intensities": [100, 9]}, "ground_state": {"method": "r²SCAN+rVV10", "program": "dft", "energy_above_hull_meV_per_atom": 0, "magnetic_order": "none"}, "notes_on_the_results": {"notes": ["By symmetry, the optical modes are 2A1g + 2E1g + 2E2g, seen in Raman spectra alone; A2u + E1u, seen in infrared spectra alone; and 2B1g + 2B2u + 2E2u, seen in neither.", "The Born charges, as means over directions and each element's atoms, are 1.84 for Ga and −1.84 for S."]}, "run_times": {"this_property": ["r²SCAN+rVV10 finite-difference Γ-point phonons with their ground state (8 atoms, 128 k-points): 25 s on 16 vCPUs (AMD EPYC).", "r²SCAN DFPT permittivity and Born charges with their ground state (8 atoms, 128 k-points, 128-point k-mesh for the field's response in a reduced basis): 77 s on 16 vCPUs (AMD EPYC).", "Together these used 27 vCPU-minutes."]}}